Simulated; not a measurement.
{"formula": "CoPt3", "space_group": "Pm-3m", "property": "the elastic constants, and the bulk, shear and Young's moduli", "method": {"name": "small strains, starting from the crystal as relaxed in PBEsol", "program": "our DFT code", "run_in": "PBEsol", "as_run": ["Our DFT code strained the relaxed crystal, in PBEsol."], "in_general": "The cell is strained slightly along each independent direction, its atoms are relaxed, and the elastic constants are read from the stresses, in the ground state's own method and magnetic order. The moduli are Hill's means for a dense polycrystal at 0 K. They say how a perfect crystal gives at first, and nothing of when it yields or breaks. Our DFT code, VASP or ABINIT gives the forces and stresses, and our own scripts fit the constants to them. Outside our DFT code they also relax the atoms, and they correct VASP's stress for its cutoff."}, "notes": ["Our DFT code strained the relaxed crystal, in PBEsol."], "structure": {"cell": {"a": 3.831}, "sites": [["Co", "1a", 0, 0, 0], ["Pt", "3c", 0, 0.5, 0.5]], "relaxed_in": "PBEsol", "starting_structure": "a measured one from the Crystallography Open Database"}, "values": {"bulk_modulus_in_GPa": 266, "shear_modulus_in_GPa": 108, "Young's_modulus_in_GPa": 285}, "notes_on_the_results": {"notes": ["Elastic constants in GPa (atoms relaxed under strains of about 2%): C₁₁ = 370, C₁₂ = 214, C₄₄ = 133.", "A polycrystal, by Hill's mean: bulk modulus 266 GPa, shear modulus 108 GPa, Young's modulus 285 GPa, Poisson's ratio 0.32."]}, "run_times": {"this_calculation": ["Our DFT code, PBEsol relaxation in a fixed cell for the elastic constants, 3 runs (4 atoms, 19×19×19 k-mesh, spin-polarised, 1 step): 11 to 64 s each on 16 vCPUs, summing to 2.0 min."]}}